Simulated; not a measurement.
{"formula": "HfTiPd2", "space_group": "P4/mmm", "property": "relaxed structure and formation energy", "method": {"name": "r²SCAN", "program": "dft", "known_error": "On alloys and other crystals with few anions or none in our tests, it missed measured formation enthalpies by 0.05 eV per atom and volumes by 1.5% on average. Its competing phases and elements may have used any of our builds. Put on one zero, their energies agreed within 0.13 meV per atom in nine of ten, but about one magnetic run in fifty ended in another state."}, "notes": ["A learned potential took the relaxation's first steps, and DFT finished it. No distortion of lower symmetry was looked for, except any that an order of spins or orbitals brings, so the crystal may be unstable against one.", "The values with spin–orbit coupling rest on a further run, with no atom moved and the spins started along c. All the others leave it out.", "The hull is built from a list of measured and predicted phases of these elements, in the same method. Most of those were relaxed by a learned potential and then loosely by DFT, which in a few left the potential's cell as it was.", "In our tests the cohesive energies of 22 transition metals missed by 0.4 eV per atom on average, and a compound carries its elements' errors in proportion.", "The states at the Fermi level are averaged over about 0.1 eV.", "The formation energy is relative to hcp Hf, ω-Ti (lower in r²SCAN than its usual form) and fcc Pd (ferromagnetic in r²SCAN, unlike the real metal; the moments lower that metal by about 10 meV per Pd atom).", "Our list of phases has no other structure of this formula, so none was compared.", "r²SCAN can give a metal moments that are too large, or that the real one lacks, and can choose the wrong order."], "caution": "Some of these results are doubtful; see the notes after them.", "values": {"formation_energy_eV_per_atom": -0.569, "energy_above_hull_meV_per_atom": 85, "cohesive_energy_eV_per_atom": 5.38, "band_gap_eV": 0.0, "states_at_fermi_level_per_eV_per_atom": 0.68, "unenhanced_sommerfeld_coefficient_mJ_per_K2_per_mol_of_atoms": 1.6, "density_g_per_cm3": 10.93, "volume_Å3_per_atom": 16.68, "magnetic_order": "antiferromagnetic", "kind_of_order_is_decided_in_this_method": true, "net_moment_μB_per_formula_unit": 0.0, "formation_energy_with_spin_orbit_eV_per_atom": -0.57, "band_gap_with_spin_orbit_eV": 0.0, "states_at_fermi_level_with_spin_orbit_per_eV_per_atom": 0.69, "dimensions_of_bonding": 3, "is_polar": false, "nearest_neighbours_Å": {"Hf–Pd": 2.84, "Ti–Pd": 2.84}, "neighbours": {"Hf": "8 Pd at 2.84 Å and 4 Ti at 2.93 Å [cuboctahedron]", "Ti": "8 Pd at 2.84 Å and 4 Hf at 2.93 Å [cuboctahedron]", "Pd": "4 Hf at 2.84 Å, 4 Ti at 2.84 Å and 4 Pd at 2.93 Å [cuboctahedron]"}, "shortest_distances_of_other_pairs_Å": {"Hf–Hf": 3.88, "Ti–Ti": 3.88}, "lowest_mixture_of_other_formulas": [{"formula": "Hf3Pd5", "space_group": "P4/mmm", "share_of_atoms": 0.5, "formation_energy_eV_per_atom": -0.797, "structure_is_by_analogy": true}, {"formula": "Ti2Pd", "space_group": "I4/mmm", "share_of_atoms": 0.375, "formation_energy_eV_per_atom": -0.453, "structure_is_from": "the Materials Project"}, {"formula": "HfPd", "space_group": "Cmcm", "share_of_atoms": 0.125, "formation_energy_eV_per_atom": -0.684, "structure_is_from": "the Materials Project"}], "energy_above_that_mixture_meV_per_atom": 85}, "structure": {"cell": {"a": 4.145, "c": 3.883}, "sites": [["Hf", "1a", 0, 0, 0], ["Ti", "1c", 0.5, 0.5, 0], ["Pd", "2e", 0, 0.5, 0.5]], "relaxed_in": "r²SCAN", "before_relaxation": {"source": "a calculated one from the Alexandria database", "space_group": "P4/mmm", "cell": {"a": 4.166, "c": 3.882}, "sites": [["Hf", "1a", 0, 0, 0], ["Ti", "1c", 0.5, 0.5, 0], ["Pd", "2e", 0, 0.5, 0.5]]}}, "notes_on_the_results": {"notes": ["In its magnetic order, a distortion strains the crystal by up to 0.3%, which is averaged out in the structure that is given."]}, "run_times": {"relaxation_and_ground_state": ["The learned potential PET-MAD, first guess at the structure, which DFT may not use (4 atoms): 16 s on 4 vCPUs (AMD EPYC).", "r²SCAN single point, 9 runs: from 7 s (4 atoms, 432 k-points, light settings) to 37 s (8 atoms, 216 k-points, spin-polarised, light settings) on 4 vCPUs (Intel Xeon), summing to 3.0 min.", "r²SCAN single point (8 atoms, 700 k-points, spin-polarised): 20 s on 16 vCPUs (Intel Xeon).", "r²SCAN relaxation (4 atoms, 588 k-points, spin-polarised, 5 steps): 29 s on 4 vCPUs (Intel Xeon).", "r²SCAN relaxation, 2 runs (spin-polarised, 5 steps): 33 s (8 atoms, 700 k-points) and 45 s (4 atoms, 3,168 k-points) on 16 vCPUs (Intel Xeon).", "r²SCAN single point with band energies (8 atoms, 700 k-points, bands at 274 k-points, spin-polarised): 51 s on 16 vCPUs (Intel Xeon).", "r²SCAN single point with density of states (8 atoms, 128 k-points, 1,024-point k-mesh for the density of states, spin-polarised): 26 s on 16 vCPUs (Intel Xeon).", "r²SCAN+SOC single point with density of states (8 atoms, 128 k-points, 1,024-point k-mesh for the density of states): 69 s on 16 vCPUs (Intel Xeon).", "Together these used 80 vCPU-minutes."]}}